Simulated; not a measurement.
{"material": "amorphous Si₁₁Ge₅Se₆₁Te₂₃", "family": "selector and phase-change alloys", "design": {"base": "Se", "second": "Ge", "second_percent": 5, "third": "Si", "third_percent": 11, "fourth": "Te", "fourth_percent": 23}, "nominal_atomic_percent": {"Ge": 5.0, "Se": 61.0, "Si": 11.0, "Te": 23.0}, "method": "One cell of this glass, which learned potentials quenched from the melt and DFT then relaxed. One cell's values scatter about the glass's. The melts were cooled under a load, which was chosen to bring six trial glasses near their measured densities. So fast a quench leaves more disorder than a real glass has, and the composition may really crystallise or unmix. VASP then calculated the cells in r²SCAN+rVV10 at one k-point, without spin. A cell counts as relaxed if no force is over 0.15 eV/Å. A learned potential proposes how the ions follow a strain or a field, and directions in which it slides are pinned. That can leave one cell's modulus a fifth too high. The moduli are Voigt's averages, an upper bound. Neighbours are counted within 0.4 Å of the sum of their covalent radii but not across four-membered rings, and their means are over the atoms. The mean bond length averages each kind of bond's median. The formation energy is from the elements' crystals and molecules, whose runs had their own cutoff and k-meshes, with no correction. The electrons' responses are plain r²SCAN's. The spectrum is of independent electrons on a finer mesh, with the empty bands raised by HSE06's shift. Tauc's line is fitted where α is 100,000 to 400,000 per cm. The index is at 1550 nm, from that spectrum alone. The index leaves out the defects' absorption, below the Tauc gap or under 0.25 eV in r²SCAN. A nearly gapless cell's index can be a fifth from the others'.", "check_against_measurements": {"summary": "Against measurements on chalcogenide films and glasses, this method's mean error, and its root-mean-square error in a change, were: density 3% low and 4% (32 cases, and 1 with no value); Young's modulus 14% low and 20% (32 cases); index 7% high and 11% (18 cases); dielectric constant κ 4% high and 24% (8 cases, and 2 with no value); Tauc gap 22% low and 29% (27 cases). Over amorphous materials of all sorts, they were 1% high and 2% for 50 bond lengths, and 1% high and 13% for 53 coordination numbers. Between like materials the Tauc gap did no better than predicting no change. There were too few cases to judge dielectric constant κ. No formation energy or thermal conductivity was compared.", "properties": {"density": {"bar": "met", "least_change_taken_as_resolved": "10%"}, "Young's modulus": {"bar": "missed, with an error in a change of 20%, against a bar of 13% and 44% for predicting no change", "least_change_taken_as_resolved": "22%"}, "refractive index": {"bar": "missed, with an error in a change of 11%, against a bar of 3.5% and 22% for predicting no change", "least_change_taken_as_resolved": "13%"}, "mean bond length": {"bar": "missed, with an error in a change of 2.7% among films, against a bar of 2% and 22% for predicting no change", "least_change_taken_as_resolved": "4%"}, "mean coordination number": {"bar": "missed, with an error in a change of 13% (15% among films), against a bar of 10% and 69% for predicting no change", "least_change_taken_as_resolved": "17%"}}, "failed": {"Tauc gap, between like materials": "an error in a change of 29%, against a bar of 9% and 24% for predicting no change"}}, "atoms_in_the_cell": {"Ge": 5, "Se": 61, "Si": 11, "Te": 23}, "density_g_per_cm3": 4.445, "youngs_modulus_gpa": 16.627, "mean_coordination": 2.38, "mean_bond_length_angstrom": 2.436, "formation_energy_ev_per_atom": -0.112, "bulk_modulus_gpa": 12.505, "shear_modulus_gpa": 6.503, "failures": [], "structure_from_the_learned_potential": {"cubic_cell_side_angstrom": 14.68, "positions_angstrom": {"Ge": [[9.474, 13.212, 10.496], [2.001, 12.424, 8.109], [6.826, 6.901, 9.681], [6.235, 5.879, 6.442], [3.622, 5.523, 8.839]], "Se": [[10.621, 3.118, 1.016], [3.071, 2.33, 1.313], [10.71, 11.596, 9.185], [3.144, 8.931, 2.024], [12.667, 14.53, 3.023], [7.198, 4.929, 10.968], [1.582, 6.148, 7.718], [11.586, 7.526, 4.189], [0.327, 5.642, 13.234], [7.525, 4.766, 4.814], [8.618, 0.444, 13.755], [1.0, 3.456, 13.461], [8.858, 10.772, 7.93], [3.054, 12.243, 3.992], [7.664, 6.606, 14.432], [0.449, 7.126, 3.996], [4.119, 2.918, 4.871], [7.841, 8.805, 3.534], [9.499, 4.738, 2.334], [3.954, 11.29, 7.389], [13.753, 9.399, 1.625], [4.878, 5.749, 1.882], [4.616, 7.613, 9.326], [7.969, 8.376, 11.125], [13.328, 14.219, 9.047], [13.544, 10.85, 11.029], [11.771, 4.913, 7.161], [6.235, 10.131, 14.509], [7.284, 1.223, 5.768], [5.239, 4.17, 7.768], [12.931, 5.547, 1.322], [8.036, 12.03, 11.99], [10.951, 11.174, 3.181], [10.251, 8.212, 1.055], [0.131, 11.118, 7.409], [2.384, 10.425, 13.412], [14.063, 2.433, 0.28], [1.887, 5.244, 4.114], [1.445, 6.895, 0.307], [10.637, 2.489, 4.716], [13.217, 8.22, 8.267], [10.565, 5.946, 12.626], [8.311, 14.664, 9.15], [14.3, 0.243, 14.183], [6.782, 2.419, 2.195], [1.763, 8.866, 10.009], [3.068, 4.38, 10.871], [1.859, 14.581, 7.219], [5.387, 14.186, 11.98], [4.692, 7.351, 5.398], [10.148, 9.496, 6.421], [10.579, 0.249, 4.098], [1.971, 12.711, 10.488], [10.565, 2.382, 9.871], [5.691, 1.388, 10.617], [0.15, 13.545, 1.317], [5.278, 3.828, 13.669], [7.966, 7.036, 7.618], [1.086, 4.465, 6.18], [4.199, 7.238, 12.941], [4.95, 10.424, 11.093]], "Si": [[5.489, 5.999, 14.364], [14.425, 7.204, 1.785], [2.677, 10.652, 11.139], [11.687, 9.143, 2.55], [8.401, 6.434, 12.278], [9.238, 10.347, 4.488], [5.014, 3.546, 1.233], [6.377, 2.822, 4.435], [14.492, 9.762, 9.222], [11.033, 6.415, 2.236], [4.496, 9.539, 13.169]], "Te": [[3.523, 0.863, 3.351], [11.497, 14.165, 11.972], [5.812, 12.969, 8.297], [12.717, 3.026, 11.083], [9.723, 4.52, 8.739], [12.288, 14.031, 6.729], [7.357, 12.957, 2.362], [12.479, 2.549, 6.57], [14.427, 1.86, 9.232], [9.386, 2.888, 13.493], [6.07, 9.511, 5.336], [5.198, 11.06, 2.032], [7.841, 12.362, 5.044], [6.118, 0.271, 14.301], [2.806, 12.885, 1.502], [11.792, 7.052, 10.333], [9.893, 10.451, 12.772], [14.504, 14.413, 5.012], [11.348, 12.364, 14.053], [12.915, 8.719, 12.285], [2.075, 9.775, 4.126], [3.276, 2.005, 10.034], [4.906, 0.384, 6.656]]}}, "structure_relaxed_by_dft": {"cubic_cell_side_angstrom": 14.655, "positions_angstrom": {"Ge": [[9.83, 13.022, 10.455], [1.88, 12.466, 8.214], [6.948, 6.917, 9.554], [6.223, 5.823, 6.352], [3.715, 5.564, 8.815]], "Se": [[10.662, 3.044, 0.938], [3.113, 2.333, 1.171], [10.836, 11.182, 9.277], [3.115, 8.901, 2.208], [12.004, 0.209, 3.201], [7.335, 4.923, 10.824], [1.6, 6.062, 7.75], [11.527, 7.456, 4.124], [0.44, 5.67, 13.258], [7.487, 4.739, 4.689], [8.619, 0.36, 13.871], [1.064, 3.439, 13.303], [8.921, 10.687, 7.915], [2.649, 12.294, 4.014], [7.724, 6.656, 14.271], [0.335, 6.998, 4.085], [4.108, 2.98, 4.67], [7.824, 8.847, 3.429], [9.466, 4.668, 2.206], [3.768, 11.257, 7.392], [13.77, 9.307, 1.589], [4.998, 5.678, 1.78], [4.739, 7.672, 9.242], [8.272, 8.335, 10.912], [13.098, 14.29, 9.183], [13.515, 10.68, 11.146], [11.896, 5.04, 7.036], [6.123, 9.792, 0.138], [7.134, 1.225, 5.789], [5.233, 4.125, 7.711], [12.911, 5.479, 1.255], [8.12, 12.087, 11.838], [10.999, 11.134, 3.144], [10.246, 8.184, 0.99], [14.626, 11.212, 7.537], [2.364, 10.329, 13.459], [14.094, 2.467, 0.186], [1.913, 5.197, 4.152], [1.538, 6.787, 0.449], [10.564, 2.861, 4.96], [13.274, 8.138, 8.268], [10.661, 5.823, 12.595], [9.07, 14.533, 8.826], [14.248, 0.192, 14.276], [6.83, 2.305, 2.121], [1.845, 8.896, 9.956], [3.279, 4.477, 10.904], [1.781, 14.606, 7.295], [5.6, 14.214, 11.606], [4.716, 7.339, 5.282], [10.164, 9.432, 6.341], [9.928, 0.685, 4.306], [1.938, 12.7, 10.605], [10.786, 2.603, 9.926], [5.863, 1.497, 10.315], [14.539, 13.69, 1.613], [5.447, 3.773, 13.534], [8.012, 6.992, 7.443], [1.209, 4.334, 6.221], [4.21, 7.192, 12.868], [4.989, 10.483, 11.212]], "Si": [[5.564, 5.95, 14.23], [14.408, 7.103, 1.845], [2.705, 10.645, 11.206], [11.686, 9.087, 2.501], [8.529, 6.41, 12.154], [9.251, 10.336, 4.429], [5.101, 3.468, 1.118], [6.359, 2.774, 4.339], [14.483, 9.719, 9.264], [11.006, 6.348, 2.153], [4.493, 9.464, 13.236]], "Te": [[3.501, 0.863, 3.239], [11.828, 13.881, 11.994], [5.475, 12.979, 8.167], [12.956, 3.211, 11.149], [9.879, 4.635, 8.613], [11.332, 14.249, 7.213], [7.294, 12.978, 2.354], [12.415, 2.45, 6.664], [14.552, 1.785, 9.336], [9.479, 2.722, 13.396], [6.078, 9.48, 5.289], [5.087, 11.229, 2.063], [7.916, 12.388, 5.02], [6.074, 0.237, 14.031], [2.457, 12.896, 1.537], [11.908, 6.88, 10.283], [9.776, 10.477, 12.893], [13.615, 14.527, 5.178], [11.25, 12.344, 14.262], [12.768, 8.544, 12.32], [1.853, 9.789, 4.145], [3.383, 2.113, 10.04], [4.591, 0.431, 6.578]]}}, "run_times": ["melt and quench on a learned NEP in LAMMPS, and an anneal on PET-MAD-S 1.6, 6 runs (100 atoms): 961 to 1,336 s each on 4 vCPUs (AMD EPYC).", "r²SCAN+rVV10 relaxation in VASP, 6 runs (100 atoms): 1,092 to 7,732 s each on 16 vCPUs (AMD EPYC).", "r²SCAN response to a field in VASP, with no result, 2 runs: 137 to 606 s each on 16 vCPUs (AMD EPYC).", "r²SCAN+rVV10 elastic constants in VASP, 5 runs (100 atoms): 1,189 to 2,165 s each on 16 vCPUs (AMD EPYC).", "HSE06 levels in VASP, 4 runs (100 atoms): 163 to 2,286 s each on 16 vCPUs (AMD EPYC).", "r²SCAN optical spectrum in VASP, 4 runs (100 atoms): 753 to 975 s each on 16 vCPUs (AMD EPYC).", "r²SCAN response to a field in VASP, 2 runs (100 atoms): 2,875 to 3,220 s each on 16 vCPUs (AMD EPYC).", "r²SCAN+rVV10 force constants in VASP, 2 runs (100 atoms): 766 to 839 s each on 16 vCPUs (AMD EPYC, Intel Xeon).", "r²SCAN+rVV10 elastic constants in VASP, with no result: 9,261 s on 16 vCPUs (Intel Xeon)."]}